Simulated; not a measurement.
{"formula": "Mg2NiGa6", "space_group": "C2/m", "property": "plasma frequency and Fermi velocity", "method": {"name": "r²SCAN", "program": "The DFT code and BoltzTraP2 26.3.1", "known_error": "In our tests on 28 metals, its plasma frequencies missed the measured ones by 13% in the median and were mostly too high, most of all in the magnets Fe and FeSn, at 1.7 and 2.6 times the measured."}, "notes": ["BoltzTraP2 interpolated the bands from 2743 irreducible k-points. The sums over the Fermi surface are at 300 K, without spin–orbit coupling. The plasma frequency is Drude's, unscreened. All electrons are taken to have one mean free path λ, which isn't calculated. Correlations that make electrons heavier are left out."], "structure": {"cell": {"a": 9.426, "b": 5.346, "c": 6.006, "beta": 90.59}, "sites": [["Mg", "4i", 0.3355, 0, 0.096], ["Ni", "2a", 0, 0, 0], ["Ga", "4i", 0.1667, 0, 0.6854], ["Ga", "8j", 0.0863, 0.2524, 0.3193]], "relaxed_in": "r²SCAN", "starting_structure": "a calculated one from the Alexandria database"}, "values": {"plasma_frequency_eV": 6.41, "rms_fermi_velocity_1e5_m_per_s": 8.96, "resistivity_times_mean_free_path_1e-16_ohm_m2": 11.2, "lowest_plasma_frequency_eV": 5.58, "highest_plasma_frequency_eV": 6.99, "resistivity_times_mean_free_path_along_best_axis_1e-16_ohm_m2": 9.8, "resistivity_times_mean_free_path_along_worst_axis_1e-16_ohm_m2": 13.6}, "ground_state": {"method": "r²SCAN", "program": "dft", "energy_above_hull_meV_per_atom": 91, "magnetic_order": "none"}, "notes_on_the_results": {"notes": ["The plasma frequency is 6.99 eV at 2° from a, 6.57 along b and 5.58 at 2° from the normal to the ab plane, with a root mean square of 6.41. On their own k-mesh, these sums have 0.33 states per eV and atom at the Fermi level.", "The resistivity times λ is 9.80 × 10⁻¹⁶ Ω m² at 2° from a, 10.9 along b and 13.6 at 2° from the normal to the ab plane, with a harmonic mean of 11.2."]}, "run_times": {"this_property": ["r²SCAN single point with band energies, 8 runs (9 atoms, 300 k-points): from 9 s (bands at 140 k-points) to 21 s (bands at 1,371 k-points) on 16 vCPUs (AMD EPYC), summing to 1.9 min.", "BoltzTraP2, band interpolation and Boltzmann transport, 4 runs (9 atoms): from 15 s (5 bands, 140 irreducible k-points) to 54 s (6 bands, 2,743 irreducible k-points) on 4 vCPUs (AMD EPYC), summing to 1.8 min.", "Together these used 38 vCPU-minutes."]}}